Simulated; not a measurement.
{"formula": "CH6MnN10", "space_group": "P2_1/c", "property": "refractive index and optical absorption", "method": {"name": "r²SCAN+rVV10 by independent particles, moved to HSE06's gap, without excitons, local fields, phonons or spin–orbit coupling", "program": "dft", "known_error": "We have no test on magnets, and in our tests on 54 other crystals with direct gaps over 1.2 eV, it missed the refractive index measured below the gap by 3% on average."}, "notes": ["In a magnet one shift for all transitions is crude, and those within an ion's own shell, which colour many such crystals, are missing.", "The onsets share the error of HSE06's gap. We have no test on such salts of divalent manganese, and in our tests on ten ionic halides without moments, to which it gave 4 to 6 eV, HSE06 was 1.1 to 2.6 eV narrower than the measured band gap.", "Coordinates of k are in the reciprocal axes of the conventional cell.", "The remaining notes are on the crystal's structure and ground state.", "r²SCAN makes azides too stable beside N₂. So an azide can seem stable though the real one would release energy by giving off N₂.", "Without a U, the gap in r²SCAN+rVV10 of a compound with moments on an open d shell can be several times too narrow.", "r²SCAN+rVV10 can choose the wrong magnetic order, or give one to a crystal that really has none."], "caution": "The crystal's structure or ground state is in some doubt; see the notes after the results.", "values": {"refractive_index_at_long_wavelengths": 1.86, "electronic_permittivity": 3.46, "refractive_index_at_589_nm": 1.92, "refractive_index_at_589_nm_by_polarisation": {"along b": 1.65, "at 33° from a": 1.88, "at 20° from c": 2.19}, "birefringence_at_long_wavelengths": 0.493, "birefringence_at_589_nm": 0.539, "abbe_number": 19, "onset_of_direct_absorption_at_1_per_μm_eV": 4.15, "onset_above_band_gap_eV": 0.1, "onset_of_direct_absorption_at_10_per_μm_eV": 4.29, "direct_absorption_at_589_nm_per_μm": 0, "efficiency_of_an_ideal_solar_cell_0.5_μm_thick_by_direct_absorption_percent": 0.0}, "structure": {"cell": {"a": 8.789, "b": 7.275, "c": 12.279, "beta": 103.11}, "sites": [["Mn", "4e", 0.2286, 0.2438, 0.1775], ["C", "4e", 0.3045, 0.7146, 0.9491], ["N", "4e", 0.0205, 0.0894, 0.1918], ["N", "4e", 0.0266, 0.54, 0.2312], ["N", "4e", 0.0746, 0.0134, 0.655], ["N", "4e", 0.1626, 0.197, 0.0007], ["N", "4e", 0.1916, 0.7373, 0.5179], ["N", "4e", 0.23, 0.21, 0.9288], ["N", "4e", 0.2978, 0.2208, 0.857], ["N", "4e", 0.3673, 0.5049, 0.692], ["N", "4e", 0.4202, 0.0802, 0.6615], ["N", "4e", 0.4743, 0.543, 0.7651], ["H", "4e", 0.0975, 0.6687, 0.4706], ["H", "4e", 0.1495, 0.6491, 0.0522], ["H", "4e", 0.2454, 0.6532, 0.5835], ["H", "4e", 0.2476, 0.6243, 0.8815], ["H", "4e", 0.3424, 0.6595, 0.4152], ["H", "4e", 0.4041, 0.6459, 0.0019]], "relaxed_in": "r²SCAN+rVV10", "starting_structure": "a measured one from the Crystallography Open Database"}, "ground_state": {"method": "r²SCAN+rVV10", "program": "dft", "energy_above_hull_meV_per_atom": 301, "magnetic_order": "antiferromagnetic"}, "notes_on_the_results": {"notes": ["Every transition is moved up by 1.37 eV, which makes the least direct gap 4.15 eV, as in HSE06. The band gap in HSE06 is 4.05 eV, and without phonons nothing is absorbed between the two.", "The transition across r²SCAN+rVV10's least direct gap, at a point near k = (0.29, 0.29, 0.09), is weak: its Kane energy 2|p|²/m is 0.02 eV, as a mean over polarisations. The first transition at that point whose mean Kane energy is 1 eV or more lies 1.71 eV higher.", "The polarisations' onsets lie close together: their spread, from where one reaches 1 per μm to where all do, is 0.04 eV.", "Up to 11 eV, the mean ε₂, smoothed by 0.1 eV, has peaks of 2.6 at 4.8 eV, 4.3 at 5.6 eV and 5.3 at 7.5 eV.", "The remaining notes are on the crystal's structure and ground state.", "Its volume ends 7% smaller than in the measured structure from which it began."]}, "run_times": {"this_property": ["HSE06 single point with band energies (72 atoms, 12 k-points, bands at 9 k-points, spin-polarised): 85 s on 32 vCPUs (AMD EPYC).", "r²SCAN+rVV10 single point with independent-particle optics (72 atoms, 60 k-points, 350 bands, k·p interpolation between the k-points, spin-polarised): 3.3 min on 16 vCPUs (AMD EPYC).", "r²SCAN+rVV10 single point with independent-particle optics (72 atoms, 60 k-points, 1 k-point for the optics, 123 empty bands, spin-polarised): 2.7 min on 16 vCPUs (AMD EPYC).", "Together these used 2.4 vCPU-hours."]}}